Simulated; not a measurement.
{"formula": "Co3C", "space_group": "Pnma", "property": "pair of antisites", "of": {"defect": "C and Co on each other's sites", "ends_as": "another defect, in which an exchanged atom lies far from the site that it was given", "charge": 0}, "method": {"name": "r²SCAN supercell, relaxed in a fixed cell", "program": "dft", "known_error": "It wasn't checked against measurement; in our tests larger cells changed it by up to 0.52 eV, and may change it by more where the two atoms aren't neighbours or leave their sites."}, "notes": ["Those differ slightly, which adds to the error of any difference between the runs, and can by itself fail a check.", "Two nearby atoms of unlike elements, from among C and Co, were exchanged in a ferromagnetic supercell of 96 atoms that repeats every 9.4 Å, and all atoms were relaxed in the fixed cell.", "An element's sites are numbered in the order in which the structure lists them.", "The remaining notes are on the crystal's structure and ground state.", "r²SCAN puts the magnetic metals Cr, Fe and Co too low in energy beside many of their compounds, so one that has been made can seem unstable, most of all where that element is among its competing phases.", "r²SCAN can give a metal moments that are too large, or that the real one lacks, and can choose the wrong order."], "caution": "The crystal's structure or ground state is in some doubt; see the notes after the results.", "values": {"energy_to_exchange_two_nearby_atoms_eV": 4.47}, "structure": {"cell": {"a": 4.898, "b": 6.645, "c": 4.432}, "sites": [["Co", "4c", 0.0361, 0.25, 0.1594], ["Co", "8d", 0.1822, 0.0695, 0.6657], ["C", "4c", 0.3795, 0.25, 0.9444]], "relaxed_in": "r²SCAN", "starting_structure": "a calculated one from the Materials Project"}, "ground_state": {"method": "r²SCAN", "program": "dft", "energy_above_hull_meV_per_atom": 234, "magnetic_order": "ferromagnetic"}, "notes_on_the_results": {"notes": ["The cheapest pair that stays exchanged is C–Co1 (2.78 Å), whose exchange takes 4.47 eV.", "The exchanged C ends 1.1 Å from the site that it was given, so the energy is that of what the swap turns into, and not of a plain pair of antisites. The distances that shorten by 0.4 Å or more, to under 3.6 Å, are 1 C–C from 1.93 to 1.40 Å, 4 C–Co from 2.55 to 2.02 Å, 1 C–Co from 2.78 to 2.12 Å, 1 C–Co from 2.99 to 2.49 Å, 1 Co–Co from 3.56 to 3.14 Å, 1 C–Co from 3.63 to 2.56 Å and 9 more, which may include new bonds. In all, 2 C move by 0.8 to 1.1 Å.", "The exchanged atoms' moments: Co +1.9 μB, against +1.3 on its own site. Each is counted in a sphere whose size follows the atom's shortest bond, so part of a change can come from that. It changes the crystal's net moment by +2.32 μB.", "A learned potential (PET-OMat) gave DFT its first guess. It also pushed the atoms around this pair to look for other minima, and the lowest that it reached in that way led DFT to the form that counts. Also relaxed: C–Co1 (2.78 Å) from its first guess, 0.54 eV higher. That comparison is only on the relaxation's coarser k-points. C–Co1 (1.93 Å), C–Co1 (1.92 Å), C–Co2 (1.97 Å) and C–Co2 (2.36 Å) don't count, since on relaxing one of the two atoms goes back to its own site. But the exchange of C–Co2 (1.97 Å) then leaves another defect, with an atom of C 2.0 Å from the nearest C site. That takes only about 2.6 eV, on the relaxation's k-points and with no further check, so the crystal may disorder more easily than its swap suggests.", "The remaining notes are on the crystal's structure and ground state.", "Learned potentials relaxed some other structures of this formula and put them higher, and DFT didn't calculate them, so one may still be lower."]}, "run_times": {"this_property": ["The learned potential PET-OMat, relaxations of a supercell with an antisite pair, 2 runs (96 atoms): 37 s (3 defect positions) and 80 s (2 defect positions) on 16 vCPUs.", "r²SCAN relaxation in a fixed cell, 7 runs (96 atoms, 18 k-points, spin-polarised): from 5.6 min (5 steps) to 29 min (23 steps) on 16 vCPUs (AMD EPYC), summing to 1.8 h.", "r²SCAN single point, 4 runs (spin-polarised): from 22 s (16 atoms, 108 k-points) to 7.1 min (96 atoms, 18 k-points) on 16 vCPUs (AMD EPYC), summing to 14 min.", "r²SCAN single point (96 atoms, 180 k-points, spin-polarised): 23 min on 32 vCPUs (Intel Xeon).", "r²SCAN single point, 4 runs (96 atoms, 18 k-points, spin-polarised): 26 to 34 min each on 16 vCPUs (AMD EPYC), summing to 2.0 h.", "Together these used 77 vCPU-hours.", "Its runs, timed or not, include those on the perfect crystal."]}}